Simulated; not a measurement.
{"formula": "Ni2Ge3", "space_group": "Pnma", "property": "optical response and colour of a metal", "method": {"name": "r²SCAN", "program": "dft", "known_error": "In our tests on 21 metals, its reflectance near 633 nm missed the measured one by 4 percentage points in the median, but by 19 to 28 in copper, TiN and AuAl₂, and in an earlier test by 38 in VN."}, "notes": ["The spectrum is that of independent particles, without local fields or spin–orbit coupling. The free electrons' damping isn't calculated, but taken as 0.1 eV. The transitions between bands are smeared by 0.1 eV, and their lifetimes, which would smooth peaks and dips, are left out.", "A reflectance is a flat surface's at normal incidence, and the colour is that of its mirror reflection in daylight. They and ε are means over polarisations. The film is free-standing and has that mean ε, and the sunlight is AM1.5G. The sphere is far smaller than the wavelength, and a value for a range is a mean over photon energy. The dip is the lowest clear local minimum from 390 to 750 nm, and its place is only rough.", "The lowest plasmon is taken as the first energy at which ε₁ rises through zero with an ε₂ under 2, or under 5 if that zero is sharp. The strongest peak of energy loss can lie far higher. Over 8 eV ε₁ often grazes zero, so the plasmon can be many eV wide, and another zero could have counted. Its energy hasn't been tested against measurement."], "structure": {"cell": {"a": 15.959, "b": 3.084, "c": 5.946}, "sites": [["Ni", "4c", 0.0007, 0.25, 0.1899], ["Ni", "4c", 0.3332, 0.25, 0.2067], ["Ge", "4c", 0.0704, 0.25, 0.5515], ["Ge", "4c", 0.2672, 0.25, 0.8475], ["Ge", "4c", 0.3911, 0.25, 0.5826]], "relaxed_in": "r²SCAN", "starting_structure": "a guess, made by putting other elements into another crystal's structure, and relaxing or resizing it with learned potentials"}, "values": {"unscreened_plasma_energy_of_free_electrons_eV": 3.92, "least_unscreened_plasma_energy_over_polarisations_eV": 1.94, "polarisation_of_plasmon_and_onset": "along b", "lowest_plasmon_eV": 18.53, "interband_onset_eV": null, "reflectance_percent": {"450 nm": 55, "550 nm": 55, "633 nm": 57, "650 nm": 57}, "permittivity_at_633_nm": {"ε1": 2.7, "ε2": 26}, "dip_in_reflectance": {"wavelength_nm": 500, "reflectance_percent": 55}, "interband_ε2": {"0.5 eV": 73, "0.75 eV": 50, "1 eV": 46, "1.25 eV": 34, "1.5 eV": 32, "2 eV": 25, "3 eV": 23, "5 eV": 11}, "colour_CIELAB": {"L*": 79, "a*": 1, "b*": 0, "C*": 1}, "sunlight_absorbed_by_an_opaque_piece_percent": 40, "daylight_through_a_10_nm_film_percent": 17, "width_of_hyperbolic_range_eV": 0.04, "absorption_of_a_small_sphere_in_water_um2_per_um3": {"400 to 700 nm": 11, "700 to 1350 nm": 3.9}, "mean_interband_ε2_from_800_to_2500_nm": 45}, "ground_state": {"method": "r²SCAN", "program": "dft", "energy_above_hull_meV_per_atom": 86, "magnetic_order": "none"}, "notes_on_the_results": {"notes": ["The free electrons' plasma energy is 3.92 eV (1.9 along a, 5.1 along b and 4.1 along c). The plasmon is given for light polarised along b, where the crystal conducts best. That polarisation's ε₁ first rises through zero at 2.28 eV, but with an ε₂ of 19 that is too damped to count as a plasmon. The lowest zero that is sharp, or has little loss, is the plasmon at 18.53 eV.", "Up to 8 eV, the mean ε₂ of the transitions between bands has a local peak of 73 at 0.5 eV. For light polarised along b, the ε₂ of the transitions between bands is already over 1 at 0.3 eV, the lowest energy that is looked at, so no onset is given. A clear window, in which it stays under 1 just above the plasmon, is looked for only where the plasmon lies under 5 eV.", "At 633 nm, by axis, ε is 8.2 + 35i along a, −3.0 + 21i along b and 2.7 + 22i along c. Depending on the polarisation, it reflects 60% along a, 57% along b and 54% along c, a contrast of 6 points.", "The absorption of a small sphere of it in water has no strong, clear peak between 0.5 and 5 eV, but rises to 46 μm² per μm³ by 5 eV. The sphere's plasmon needs ε₁ near −3.5 and a small ε₂.", "From 0.3 eV, the lowest energy that is looked at, to 2.28 eV, ε₁ is negative for one polarisation and positive for another, and that is the widest of several such stretches. But to count as hyperbolic it has to be larger in size than ε₂ in both, and no such range is 0.05 eV wide. Within that stretch it comes nearest at 0.35 eV, where ε is 59 + 54i along a, −125 + 114i along b and −50 + 98i along c."]}, "run_times": {"this_property": ["r²SCAN single point with independent-particle optics (20 atoms, 200 k-points, 290 bands, k·p interpolation between the k-points): 1.9 min on 16 vCPUs (AMD EPYC)."]}}